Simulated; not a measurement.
{"formula": "Eu5V3O7S6", "space_group": "Pmmn", "property": "relaxed structure and formation energy", "method": {"name": "r²SCAN", "program": "dft", "known_error": "On oxides and halides in our tests, it missed measured formation enthalpies by 0.07 eV per atom and volumes by 1% on average. Its competing phases and elements may have used any of our builds. Put on one zero, their energies agreed within 0.13 meV per atom in nine of ten, but about one magnetic run in fifty ended in another state."}, "notes": ["A learned potential took the relaxation's first steps, and DFT finished it. No distortion of lower symmetry was looked for, except any that an order of spins or orbitals brings, so the crystal may be unstable against one.", "The hull is built from a list of measured and predicted phases of these elements, in the same method. Most of those were relaxed by a learned potential and then loosely by DFT, which in a few left the potential's cell as it was.", "In our tests the cohesive energies of 22 transition metals missed by 0.4 eV per atom on average, and a compound carries its elements' errors in proportion.", "A label such as Eu1 counts that element's sites, in the structure's order.", "Our list of phases has no other structure of this formula, so none was compared.", "r²SCAN can make the volume of a compound of divalent Eu 5% too small. It also binds trivalent Eu too weakly, by about 0.6 eV for each Eu atom beyond its usual error, in our test against measurement.", "r²SCAN can give a metal moments that are too large, or that the real one lacks, and can choose the wrong order."], "caution": "Some of these results are doubtful; see the notes after them.", "structure": {"origin_choice": 2, "cell": {"a": 3.704, "b": 17.667, "c": 10.102}, "sites": [["Eu", "2a", 0.25, 0.25, 0.229], ["Eu", "4e", 0.25, 0.0866, 0.5897], ["Eu", "4e", 0.25, 0.6374, 0.0283], ["V", "2b", 0.25, 0.75, 0.3148], ["V", "4e", 0.25, 0.0566, 0.2481], ["O", "2b", 0.25, 0.75, 0.9014], ["O", "4e", 0.25, 0.1267, 0.1161], ["O", "4e", 0.25, 0.5, 0.3948], ["O", "4e", 0.25, 0.6494, 0.2906], ["S", "2a", 0.25, 0.25, 0.5355], ["S", "2a", 0.25, 0.25, 0.8586], ["S", "4e", 0.25, 0.0144, 0.8525], ["S", "4e", 0.25, 0.6316, 0.6441]], "relaxed_in": "r²SCAN", "before_relaxation": {"source": "a measured one from the Crystallography Open Database", "space_group": "Pmmn", "origin_choice": 2, "cell": {"a": 3.673, "b": 17.463, "c": 10.007}, "sites": [["Eu", "2a", 0.25, 0.25, 0.2261], ["Eu", "4e", 0.25, 0.086, 0.5847], ["Eu", "4e", 0.25, 0.6365, 0.0308], ["V", "2b", 0.25, 0.75, 0.3157], ["V", "4e", 0.25, 0.0558, 0.2466], ["O", "2b", 0.25, 0.75, 0.9059], ["O", "4e", 0.25, 0.1292, 0.1061], ["O", "4e", 0.25, 0.5038, 0.4005], ["O", "4e", 0.25, 0.6476, 0.2922], ["S", "2a", 0.25, 0.25, 0.5312], ["S", "2a", 0.25, 0.25, 0.858], ["S", "4e", 0.25, 0.018, 0.8542], ["S", "4e", 0.25, 0.6331, 0.6451]]}}, "values": {"formation_energy_eV_per_atom": -2.462, "energy_above_hull_meV_per_atom": 20, "cohesive_energy_eV_per_atom": 5.44, "band_gap_eV": 0.0, "states_at_fermi_level_per_eV_per_atom": 0.89, "unenhanced_sommerfeld_coefficient_mJ_per_K2_per_mol_of_atoms": 2.09, "density_g_per_cm3": 6.11, "volume_Å3_per_atom": 15.74, "magnetic_order": "ferromagnetic", "kind_of_order_is_decided_in_this_method": false, "net_moment_μB_per_formula_unit": 34.0, "dimensions_of_bonding": 3, "is_polar": false, "nearest_neighbours_Å": {"V–O": 1.79, "Eu–O": 2.27, "V–S": 2.39}, "neighbours": {"Eu1": "4 O (2 at 2.27 and 2 at 2.46 Å) and 5 S (4 at 3.07 and 1 at 3.10 Å) [1 more S at 3.74 Å]", "Eu2": "5 O (2 at 2.41, 2 at 2.47 and 1 at 2.49 Å) and 4 S (2 at 2.94 and 2 at 3.11 Å) [2 more S at 3.89 to 3.96 Å]", "Eu3": "4 O (2 at 2.36, 1 at 2.37 and 1 at 2.66 Å) and 5 S (2 at 2.95, 2 at 3.10 and 1 at 3.22 Å) [1 more S at 3.88 Å]", "V1 and V2": "2 O at 1.79 to 1.82 Å (164 to 171° apart) and 4 S at 2.39 to 2.55 Å [VO₂S₄ octahedron, uneven bonds, angles 83 to 102°]", "O1": "4 Eu (2 at 2.27 and 2 at 2.37 Å)", "O2, O3 and O4": "1 V at 1.79 to 1.82 Å and 3 Eu at 2.36 to 2.66 Å", "S1": "2 V at 2.39 Å (102° apart) and 3 Eu (2 at 2.94 and 1 at 3.10 Å)", "S2, S3 and S4": "2 V at 2.46 to 2.55 Å (93 to 98° apart) and 4 Eu at 2.94 to 3.22 Å"}, "shortest_distances_of_other_pairs_Å": {"Eu–V": 3.42, "Eu–Eu": 3.7, "V–V": 3.7}, "lowest_mixture_of_other_formulas": [{"formula": "EuV2O5", "space_group": "Pbam", "share_of_atoms": 0.533, "formation_energy_eV_per_atom": -2.953, "structure_is_by_analogy": true}, {"formula": "Eu3S4", "space_group": "I-43d", "share_of_atoms": 0.4, "formation_energy_eV_per_atom": -2.19, "structure_is_from": "the Materials Project"}, {"formula": "VS4", "space_group": "C2/c", "share_of_atoms": 0.048, "formation_energy_eV_per_atom": -0.657, "structure_is_from": "the Materials Project"}, {"formula": "S", "share_of_atoms": 0.019}], "energy_above_that_mixture_meV_per_atom": 20}, "measured": ["Measured at an unlisted temperature: a = 3.673 Å, b = 17.463 Å and c = 10.007 Å (Meerschaut et al., Materials Research Bulletin 37, 1895, 2002; COD 1531801). The relaxed volume is 3.0% larger. In the measured cell, the relaxed fractional coordinates put every atom within 0.11 Å of its measured place. One V atom's 2 nearest O in the measured crystal lie at a mean of 1.88 Å, and in the relaxed one the same atoms lie at a mean of 1.80 Å. Either the calculation or the measurement may be at fault, since published coordinates are often much less sure than the cell.", "Measured: volume 15.28 Å³/atom (diffraction)."], "notes_on_the_results": {"notes": ["The states at the Fermi level are averaged over about 0.1 eV. Its bands overlap so little that this average may be what gives it most of them, so they and the Sommerfeld coefficient are only rough.", "Through its 4 O and 5 S, Eu1 shares faces with 4 Eu and 2 V, edges with 4 Eu, and corners with 4 Eu and 6 V. Through its 5 O and 4 S, Eu2 shares faces with 3 Eu and 1 V, edges with 4 Eu and 4 V, and corners with 4 Eu and 2 V. Through its 4 O and 5 S, Eu3 shares faces with 3 Eu and 1 V, edges with 6 Eu and 3 V, and corners with 3 Eu and 4 V. Through its 2 O and 4 S, V1 shares faces with 2 Eu, edges with 4 Eu and 2 V, and corners with 6 Eu. Through its 2 O and 4 S, V2 shares faces with 2 Eu, edges with 5 Eu and 2 V, and corners with 6 Eu.", "The formation energy is relative to distorted bcc Eu (antiferromagnetic in r²SCAN), bcc V, O₂ molecules and orthorhombic S₈.", "The relaxed crystal is itself among the listed phases, one from the Materials Project, and the Materials Project or the COD lists a sample in its space group.", "Its Eu has a moment of about 6 μB, which marks it as trivalent, or nearly so. The real trivalent ion has no moment in its ground state, since its orbital moment, which is left out here, cancels its spin. r²SCAN also puts its one empty majority-spin 4f level at or just above the Fermi level, which closes any real gap or makes it far too narrow.", "The magnetic order is undecided, since the lowest states are too close to rank with confidence.", "It has no gap, as the valence and conduction bands overlap, by at least 0.04 eV. r²SCAN puts europium's filled 4f states too high, which often closes a gap, and then makes its magnetic order unreliable. In that functional the crystal's electrons nearly fill whole bands, so the real one may well be a semiconductor."]}, "run_times": {"relaxation_and_ground_state": ["The learned potential PET-OMat, first guess at the structure, which DFT may not use (42 atoms): 11 s on 4 vCPUs (AMD EPYC).", "r²SCAN single point, 71 runs (spin-polarised): from 23 s (42 atoms, 16 k-points) to 2.6 min (42 atoms, 144 k-points) on 16 vCPUs, summing to 87 min.", "r²SCAN relaxation (42 atoms, 72 k-points, spin-polarised, 6 steps): 1.8 min on 16 vCPUs (AMD EPYC).", "r²SCAN single point (84 atoms, 36 k-points, spin-polarised, light settings): 65 min on 32 vCPUs (Intel Xeon).", "r²SCAN single point with band energies, 2 runs (42 atoms, 144 k-points, spin-polarised): 85 s (bands at 4 k-points) and 2.8 min (bands at 102 k-points) on 16 vCPUs (AMD EPYC).", "Together these used 59 vCPU-hours."]}}